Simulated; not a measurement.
{"formula": "CrRhGeO6", "space_group": "P4_2nm", "property": "relaxed structure and formation energy", "method": {"name": "r²SCAN+U (U = 1 eV on Cr)", "program": "dft", "known_error": "On oxides and halides with a U in our tests, it missed measured formation enthalpies by 0.03 eV per atom and volumes by 1% on average. Its competing phases and elements may have used any of our builds. Put on one zero, their energies agreed within 0.13 meV per atom in nine of ten, but about one magnetic run in fifty ended in another state."}, "notes": ["A learned potential took the relaxation's first steps, and DFT finished it. No distortion of lower symmetry was looked for, except any that an order of spins or orbitals brings, so the crystal may be unstable against one.", "The hull is built from a list of measured and predicted phases of these elements, in the same method. Most of those were relaxed by a learned potential and then loosely by DFT, which in a few left the potential's cell as it was.", "The energies of the metals with a U, and of O₂, F₂ and Cl₂, each have a shift that is fitted to measured formation enthalpies.", "A label such as O1 counts that element's sites, in the structure's order.", "Our list of phases has no other structure of this formula, so none was compared.", "The calculation leaves out spin–orbit coupling, which is strong on Rh, and can change or remove the moments, and with them the order and any gap.", "r²SCAN+U can choose the wrong magnetic order, or give one to a crystal that really has none."], "caution": "Some of these results are doubtful; see the notes after them.", "values": {"formation_energy_eV_per_atom": -1.653, "energy_above_hull_meV_per_atom": 31, "band_gap_eV": 0.0, "states_at_fermi_level_per_eV_per_atom": 0.08, "unenhanced_sommerfeld_coefficient_mJ_per_K2_per_mol_of_atoms": 0.18, "density_g_per_cm3": 6.1, "volume_Å3_per_atom": 9.78, "magnetic_order": "ferrimagnetic", "kind_of_order_is_decided_in_this_method": true, "net_moment_μB_per_formula_unit": 1.0, "dimensions_of_bonding": 3, "is_polar": true, "nearest_neighbours_Å": {"Ge–O": 1.88, "Cr–O": 1.91, "Rh–O": 1.94}, "neighbours": {"Cr": "6 O (2 at 1.91 and 4 at 1.92 Å) [CrO₆ octahedron, angles 77 to 101°]", "Rh": "6 O (2 at 1.94, 2 at 1.96 and 2 at 1.98 Å) [RhO₆ octahedron, angles 78 to 102°]", "Ge": "6 O (2 at 1.88, 2 at 1.89 and 2 at 1.90 Å) [GeO₆ octahedron, angles 79 to 100°]", "O1": "1 Ge at 1.89 Å, 1 Cr at 1.92 Å and 1 Rh at 1.94 Å", "O2": "1 Ge at 1.90 Å, 1 Cr at 1.91 Å and 1 Rh at 1.96 Å", "O3": "1 Ge at 1.88 Å, 1 Cr at 1.92 Å and 1 Rh at 1.98 Å"}, "shortest_distances_of_other_pairs_Å": {"Cr–Ge": 2.97, "Rh–Ge": 2.98, "Cr–Rh": 2.98}, "lowest_mixture_of_other_formulas": [{"formula": "CrRhO4", "space_group": "P2_1/c", "share_of_atoms": 0.667, "formation_energy_eV_per_atom": -1.567, "structure_is_from": "OQMD"}, {"formula": "GeO2", "space_group": "P4_2/mnm", "share_of_atoms": 0.333, "formation_energy_eV_per_atom": -1.917, "structure_is_from": "the Materials Project"}], "energy_above_that_mixture_meV_per_atom": 31}, "structure": {"cell": {"a": 4.442, "c": 8.922}, "sites": [["Cr", "2a", 0, 0, 0], ["Rh", "2a", 0, 0, 0.334], ["Ge", "2a", 0, 0, 0.6676], ["O", "4c", 0.1909, 0.1909, 0.8315], ["O", "4c", 0.1959, 0.1959, 0.5052], ["O", "4c", 0.2003, 0.2003, 0.1627]], "relaxed_in": "r²SCAN+U (U = 1 eV on Cr)", "before_relaxation": {"source": "a calculated one from the Alexandria database", "space_group": "P4_2nm", "cell": {"a": 4.523, "c": 9.08}, "sites": [["Cr", "2a", 0, 0, 0], ["Rh", "2a", 0, 0, 0.3338], ["Ge", "2a", 0, 0, 0.6679], ["O", "4c", 0.1913, 0.1913, 0.8304], ["O", "4c", 0.1931, 0.1931, 0.5048], ["O", "4c", 0.2, 0.2, 0.1642]]}}, "notes_on_the_results": {"notes": ["The states at the Fermi level are averaged over about 0.1 eV. Its bands overlap so little that this average may be what gives it most of them, so they and the Sommerfeld coefficient are only rough.", "Through its 6 O, Cr shares edges with 1 Rh and 1 Ge, and corners with 4 Rh and 4 Ge. Through its 6 O, Rh shares edges with 1 Cr and 1 Ge, and corners with 4 Cr and 4 Ge. Through its 6 O, Ge shares edges with 1 Cr and 1 Rh, and corners with 4 Cr and 4 Rh.", "The formation energy is relative to Cr's fitted energy, fcc Rh, diamond Ge and O₂'s fitted energy.", "Occupations of the d shells' natural orbitals, out of 1 for each spin, with U = 1 eV on Cr: Cr, majority 0.97, 0.91, 0.69, 0.37, 0.35 and minority 0.28 × 2, 0.15, 0.13, 0.08.", "The electrons with a U may settle in several states, and this is the lowest that a search found in this cell.", "Any gap is under 0.05 eV, as the valence and conduction bands touch or nearly do.", "The crystal comes out as a metal with its U, which suits insulators: a U favours moments, and an order of charges or orbitals that would open a gap can be missed."]}, "run_times": {"relaxation_and_ground_state": ["The learned potential PET-OMat, first guess at the structure, which DFT may not use (18 atoms): 14 s on 4 vCPUs (AMD EPYC).", "r²SCAN+U single point, 3 runs (18 atoms, spin-polarised): from 43 s to 4.1 min (both of those: 100 k-points, light settings) on 4 vCPUs (AMD EPYC), summing to 7.7 min.", "r²SCAN+U search for the lowest filling of the orbitals, 2 runs (18 atoms, 16 k-points, spin-polarised, light settings): 12 to 17 s each on 4 vCPUs (AMD EPYC).", "r²SCAN+U single point, 21 runs (18 atoms): from 12 s (36 k-points, spin-polarised, light settings) to 39 s (100 k-points, spin-polarised, light settings) on 4 vCPUs (AMD EPYC), summing to 8.8 min.", "r²SCAN+U single point, 14 runs (spin-polarised): from 17 s (36 atoms, 75 k-points, light settings) to 69 s (36 atoms, 256 k-points) on 16 vCPUs (AMD EPYC), summing to 7.0 min.", "r²SCAN+U relaxation, 3 runs (spin-polarised): from 20 s (18 atoms, 100 k-points, 6 steps) to 85 s (36 atoms, 144 k-points, 5 steps) on 16 vCPUs (AMD EPYC), summing to 2.6 min.", "r²SCAN+U single point with band energies, 5 runs (18 atoms, 486 k-points, spin-polarised): from 29 s (bands at 29 k-points) to 71 s (bands at 370 k-points) on 16 vCPUs (AMD EPYC), summing to 3.3 min.", "Together these used 4.6 vCPU-hours."]}}